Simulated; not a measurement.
{"formula": "MnAlGe", "space_group": "Pnma", "property": "plasma frequency and Fermi velocity", "method": {"name": "r²SCAN", "program": "The DFT code and BoltzTraP2 26.3.1", "known_error": "In our tests on 28 metals, its plasma frequencies missed the measured ones by 13% in the median and were mostly too high, most of all in the magnets Fe and FeSn, at 1.7 and 2.6 times the measured."}, "notes": ["BoltzTraP2 interpolated the bands from 3636 irreducible k-points. The sums over the Fermi surface are at 300 K, without spin–orbit coupling. The plasma frequency is Drude's, unscreened. All electrons are taken to have one mean free path λ, which isn't calculated. Correlations that make electrons heavier are left out.", "These are the figures of the magnetic order that is given, and can change much with that order.", "The remaining notes are on the crystal's structure and ground state.", "r²SCAN can give a metal moments that are too large, or that the real one lacks, and can choose the wrong order.", "r²SCAN's large moments on Mn made several metals' volumes over 5% too large in our tests."], "caution": "The crystal's structure or ground state is in some doubt; see the notes after the results.", "values": {"plasma_frequency_eV": 3.88, "rms_fermi_velocity_1e5_m_per_s": 4.78, "resistivity_times_mean_free_path_1e-16_ohm_m2": 16.7, "lowest_plasma_frequency_eV": 2.75, "highest_plasma_frequency_eV": 5.05, "resistivity_times_mean_free_path_along_best_axis_1e-16_ohm_m2": 10.6, "resistivity_times_mean_free_path_along_worst_axis_1e-16_ohm_m2": 29.2}, "structure": {"cell": {"a": 5.808, "b": 3.643, "c": 8.214}, "sites": [["Mn", "4c", 0.1203, 0.25, 0.2448], ["Al", "4c", 0.1298, 0.25, 0.5813], ["Ge", "4c", 0.1421, 0.25, 0.9018]], "relaxed_in": "r²SCAN", "starting_structure": "a calculated one from the Alexandria database"}, "ground_state": {"method": "r²SCAN", "program": "dft", "energy_above_hull_meV_per_atom": 136, "magnetic_order": "antiferromagnetic"}, "notes_on_the_results": {"notes": ["The plasma frequency is 5.05 eV along a, 3.48 along b and 2.75 along c, with a root mean square of 3.88. On their own k-mesh, these sums have 0.37 states per eV and atom at the Fermi level.", "The resistivity times λ is 10.6 × 10⁻¹⁶ Ω m² along a, 19.6 along b and 29.2 along c, with a harmonic mean of 16.7.", "The remaining notes are on the crystal's structure and ground state.", "Another structure of this formula, a measured one (COD 9008318) in space group P4/nmm, lies 117 meV per atom below the crystal."]}, "run_times": {"this_property": ["r²SCAN single point with band energies, 14 runs (12 atoms, 490 k-points, spin-polarised): from 26 s (bands at 90 k-points) to 74 s (bands at 727 k-points) on 16 vCPUs (AMD EPYC), summing to 13 min.", "BoltzTraP2, band interpolation and Boltzmann transport, 4 runs (12 atoms, 14 bands): from 7 s (90 irreducible k-points) to 15 s (1,326 irreducible k-points) on 4 vCPUs (AMD EPYC), summing to 41 s.", "BoltzTraP2, band interpolation and Boltzmann transport (12 atoms, 14 bands, 3,636 irreducible k-points): 1.8 min on 32 vCPUs (AMD EPYC).", "Together these used 4.5 vCPU-hours."]}}